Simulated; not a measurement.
{"formula": "C6H8Mn3O10P2", "space_group": "P2_1/c", "property": "Bader charges", "method": {"name": "r²SCAN+rVV10, with Bader's analysis of the density", "program": "our DFT code", "known_error": "In our tests on over 100 crystals, our DFT code's and VASP's mean charges of an element differed by 0.01 e in the median, and by about 0.3 e at most, in perchlorates, where our DFT code's match a calculation with all the electrons."}, "notes": ["Sites are numbered by element in the order of the structure's list, and are given only where an element's atoms differ by 0.05 e or more.", "A Bader charge is not an oxidation state: in a salt it's usually smaller, and in an alloy it also counts how the atoms share the space.", "Our own script averages the atoms' charges, and gives any maximum of the density on a bond between two like atoms of a non-metal or metalloid to those atoms.", "The remaining notes are on the crystal's structure and ground state.", "Without a U, the gap in r²SCAN+rVV10 of a compound with moments on an open d shell can be several times too narrow.", "r²SCAN+rVV10 can choose the wrong magnetic order, or give one to a crystal that really has none."], "caution": "The crystal's structure or ground state is in some doubt; see the notes after the results.", "structure": {"cell": {"a": 8.133, "b": 9.31, "c": 9.141, "beta": 104.23}, "sites": [["Mn", "2a", 0, 0, 0], ["Mn", "4e", 0.0732, 0.1345, 0.6126], ["H", "4e", 0.3623, 0.7129, 0.6476], ["H", "4e", 0.3675, 0.6523, 0.8298], ["H", "4e", 0.421, 0.5903, 0.4274], ["H", "4e", 0.4356, 0.5352, 0.2493], ["C", "4e", 0.3412, 0.7464, 0.7561], ["C", "4e", 0.3577, 0.1612, 0.1327], ["C", "4e", 0.4541, 0.6282, 0.3247], ["P", "4e", 0.1207, 0.7132, 0.2301], ["O", "4e", 0.0128, 0.6512, 0.6813], ["O", "4e", 0.0719, 0.5924, 0.1113], ["O", "4e", 0.0879, 0.6724, 0.3829], ["O", "4e", 0.26, 0.0575, 0.0909], ["O", "4e", 0.3113, 0.2089, 0.6412]], "relaxed_in": "r²SCAN+rVV10", "starting_structure": "a measured one from the Crystallography Open Database"}, "values": {"mean_charges_e": {"Mn": 1.57, "H": 0.06, "C": 0.34, "P": 3.65, "O": -1.45}, "charges_of_unlike_sites_e": {"Mn1": 1.62, "Mn2": 1.55, "C1": -0.69, "C2": 1.72, "C3": -0.01, "O1": -1.55, "O2": -1.56, "O3": -1.56, "O4": -1.3, "O5": -1.3}, "mean_basin_volumes_Å3": {"Mn": 11.3, "H": 6.5, "C": 8.1, "P": 3.5, "O": 16.4}}, "ground_state": {"method": "r²SCAN+rVV10", "program": "our DFT code", "energy_above_hull_meV_per_atom": 125, "magnetic_order": "ferrimagnetic", "kind_of_order_is_decided_in_this_method": false}, "notes_on_the_results": {"notes": ["The basins leave out 9% of the cell, where the density is under 0.001 electrons per bohr³.", "The remaining notes are on the crystal's structure and ground state.", "The magnetic order is undecided, since the lowest states are too close to rank with confidence.", "The gap depends on the order: in r²SCAN+rVV10 and on the same k-points, another state, with opposed spins and no net moment, has a gap that is 0.10 eV wider."]}, "run_times": {"this_property": ["Our DFT code, r²SCAN+rVV10 single point with Bader charges (58 atoms, 72 k-points, spin-polarised): 3.3 min on 16 vCPUs (AMD EPYC)."]}}